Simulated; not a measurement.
{"formula": "La2Br5Cl", "space_group": "Pm", "property": "band gap", "method": {"name": "HSE06, without phonons or spin–orbit coupling, but for the values that name the coupling", "program": "dft"}, "notes": ["The change that spin–orbit coupling makes to the gap is from HSE06 made self-consistent with it."], "values": {"band_gap_eV": 4.72, "gap_type": "direct", "valence_top_at": "Γ", "conduction_bottom_at": "Γ", "least_direct_gap_eV": 4.72, "band_gap_with_spin_orbit_eV": 4.56, "least_direct_gap_with_spin_orbit_eV": 4.56}, "structure": {"cell": {"a": 7.79, "b": 4.481, "c": 7.859, "beta": 118.46}, "sites": [["La", "1a", 0, 0, 0], ["La", "1b", 0.3306, 0.5, 0.6677], ["Br", "1a", 0.044, 0, 0.428], ["Br", "1a", 0.3721, 0, 0.953], ["Br", "1a", 0.5893, 0, 0.63], ["Br", "1b", 0.2841, 0.5, 0.2523], ["Br", "1b", 0.7501, 0.5, 0.0384], ["Cl", "1b", 0.9864, 0.5, 0.7472]], "relaxed_in": "r²SCAN+rVV10", "starting_structure": "a calculated one from the Open Quantum Materials Database"}, "ground_state": {"method": "r²SCAN+rVV10", "program": "dft", "energy_above_hull_meV_per_atom": 4, "band_gap_eV": 3.67, "magnetic_order": "none"}, "notes_on_the_results": {"on_the_method": {"known_error": "In our tests on ten ionic halides to which it gave 4 to 6 eV, HSE06 was 1.1 to 2.6 eV narrower than the measured band gap."}}, "run_times": {"this_property": ["HSE06 single point with band energies (8 atoms, 30 k-points, bands at 7 k-points): 9 s on 16 vCPUs (AMD EPYC).", "r²SCAN+SOC single point with band energies (8 atoms, 24 k-points, with a search for the band edges over many further k-points): 6 s on 16 vCPUs (AMD EPYC).", "HSE06+SOC single point (8 atoms, 30 k-points): 43 s on 16 vCPUs (AMD EPYC).", "r²SCAN single point, 2 runs (8 atoms): 7 s (45 k-points) and 11 s (150 k-points) on 4 vCPUs (AMD EPYC).", "r²SCAN single point with band energies, 2 runs (8 atoms, 45 k-points): 12 s (bands at 101 k-points) and 22 s (bands at 30 k-points) on 4 vCPUs.", "Together these used 19 vCPU-minutes."]}}